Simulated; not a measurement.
{"formula": "HfIrGe", "space_group": "Pnma", "property": "core-level shift in X-ray photoemission", "of": {"line": "Hf 4f", "reference": "hafnium, in space group 194"}, "method": {"name": "r²SCAN without spin–orbit coupling, with a core electron lifted to the Fermi level on one atom in a supercell of 48 atoms, and the valence electrons relaxed (ΔSCF). Our own script subtracts the reference crystal's result", "program": "VASP 6.6.1", "known_error": "In our tests on 43 lines of metals it missed the measured shifts by 0.3 eV on average, and Pd's and Pt's in intermetallics were about 0.6 too high."}, "notes": ["A positive shift is a higher binding energy than the reference's. The initial-state part is from the level's depth in the ground state, and the screening part is positive where the hole is screened less well than in the reference. Satellites, vibrations and surfaces are left out.", "The level's depth is from the crystal's own cell, and the screening part from two runs of the supercell with the same settings, with the hole and without. There the hole's atom is a species of its own, and the others may have softer PAW files.", "The reference was calculated at its measured structure."], "structure": {"cell": {"a": 6.512, "b": 4.022, "c": 7.528}, "sites": [["Hf", "4c", 0.0219, 0.25, 0.1862], ["Ir", "4c", 0.1539, 0.25, 0.5649], ["Ge", "4c", 0.2687, 0.25, 0.8814]], "relaxed_in": "r²SCAN", "starting_structure": "a calculated one from the Materials Project"}, "values": {"binding_energy_from_the_fermi_level_eV": 14.76, "binding_energy_shift_eV": 0.56, "initial_state_part_eV": 0.53, "screening_part_eV": 0.02, "counted_from": "the Fermi level", "reference_counted_from": "the Fermi level"}, "ground_state": {"method": "r²SCAN", "program": "our DFT code", "energy_above_hull_meV_per_atom": 0, "magnetic_order": "none"}, "notes_on_the_results": {"notes": ["The remaining notes are on the crystal's structure and ground state.", "An estimate puts this formula's other structure higher. It rests on a stored DFT result in our DFT code's r²SCAN."]}, "run_times": {"this_property": ["VASP, r²SCAN ground state with its core levels, 2 runs: 29 s (2 atoms, 5,733 k-points) and 5.3 min (12 atoms, 450 k-points) on 16 vCPUs (AMD EPYC).", "VASP, r²SCAN ΔSCF core-level binding energy from a ground state and a core-hole run, 2 runs: 8.0 min (36 atoms, 48 k-points) and 10 min (48 atoms, 32 k-points) on 16 vCPUs (AMD EPYC).", "Together these used 6.4 vCPU-hours.", "Its runs, timed or not, include those on its reference."]}}